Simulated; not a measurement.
{"material": "amorphous SiO₂/largely crystalline HfO₂ with an oxide layer of 75% Ti and 25% Bi", "family": "dipole layers between amorphous silica and largely crystalline hafnia", "design": {"dopant": "Ti", "codopant": "Bi", "share": 25}, "added_cations_1e14_per_cm2": {"Bi": 1.81, "Ti": 5.44}, "method": "Learned potentials made this structure. NEP89 quenched the two films, and PET-MAD relaxed them, and then, with every mass set to 25 u, melted the middle of the stack at 5000 K, held it at 3200 K for 4.5 ps, cooled it to 1400 K in 9 ps and then to 100 K, and relaxed it. r²SCAN at 500 eV (PAW, Γ point, dipole correction) then relaxed it for up to 12 steps, towards 0.12 eV/Å. Atoms tagged 0 stayed where the potentials put them, and those tagged 2 moved as one body. The undoped stacks' and crystalline oxides' values were calculated beforehand in the DFT code, with the same PAW files. A threshold shift is the vacuum step of a blank, which is the same stack with a layer of HfO₂, less this stack's.", "check_against_measurements": "This method missed its check: for six elements, differences between mean shifts were 0.32 V off, where 0.25 was allowed and predicting no change gives 0.44. That supports a large change's direction, and not its size. The other quantities are unchecked. No measured shift was compared for Bi. Measured with Ti alone, in other stacks: about +0.25 V for 1 nm of its oxide (Maeng et al., Applied Physics Letters 96, 082905, 2010).", "limits": "There is no silicon channel, gate metal or fixed charge, and the layer was put at the interface by hand. The potentials have no explicit long-range electrostatics. PET-MAD's energies favour large dipoles more than r²SCAN's do, so it probably exaggerates differences between layers. The slab's free faces can set its gap. The melt's height is fixed by an assumed volume for each oxide, which the added thickness mostly repeats.", "note": "This is one small glass. Its step scatters from glass to glass by 0.6 to 1.2 V, depending on the layer, so only the mean of many is a prediction. A state's shares are as the DFT code divides it among the atoms, and another division would give other shares.", "zero_of_the_shifts": "The blank only adds HfO₂ to HfO₂, which should shift nothing, yet its vacuum step lies 0.26 ± 0.05 V from that of the stack with no layer, for an unknown cause. So the zero of these shifts is unsure by about that much, and those from the blank were mostly more negative than the measured ones.", "threshold_shift_of_all_cells_V": {"mean": -0.28, "standard_error": 0.057, "cells": 126, "mean_from_the_stack_with_no_layer": -0.018}, "r2SCAN": {"vacuum_step_hafnia_less_silica_eV": -0.59, "slab_gap_eV": 3.04, "highest_filled_state_shares": {"O": 0.95, "Si": 0.0, "Hf": 0.05, "Bi": 0.0, "Ti": 0.0}, "lowest_empty_state_shares": {"O": 0.24, "Si": 0.01, "Hf": 0.02, "Bi": 0.01, "Ti": 0.73}, "threshold_shift_V": -0.361, "largest_force_left_eV_per_angstrom": 0.026, "dopants": {"Bi": {"effective_coordination_number": 3.02, "oxygen_bond_angstrom": 2.104, "share_of_its_oxygens_on_Si": 0.5, "share_of_its_oxygens_on_Hf": 0.17}, "Ti": {"effective_coordination_number": 4.04, "oxygen_bond_angstrom": 1.834, "share_of_its_oxygens_on_Si": 0.33, "share_of_its_oxygens_on_Hf": 0.48}}, "Si_O_Si_bridges": 42, "oxygens_on_one_Si": 12, "O_O_bonds": 0}, "structure_from_the_learned_potentials": {"cell_angstrom": [10.5, 10.5, 29.0], "elements": "O O O O Si O O Si O O O Si O O Si O O Si O O O O O O O O O O Si O Si O Si O O Si O Si O O O O Si O Si O O Si O O Si Si Si O O Si O O O O O Si Si O Si Si O Si Si Si O O O O O O O O O O Hf Hf Hf Hf Hf O Hf O O Hf Hf O O O O O O O O Hf O O O Hf Hf O Hf O O Hf Hf O Hf O O Hf O O O O O O Hf O O Hf Hf Hf O O Hf Hf Hf O Hf O O O O O O O O O Bi Bi O O O Ti O Ti Ti O O O Ti Ti O O Ti O O O O O O", "tags": "01000010101100001000110010110110011101110110101010101000111111100011011021212121222121112212122222112212122111122221211112211211211122221111122111111111111111111111111", "positions_angstrom": [[1.927, 1.31, 7.635], [7.88, 6.991, 9.796], [3.949, 4.829, 5.864], [0.362, 1.265, 5.514], [1.901, 1.433, 6.002], [4.692, 8.739, 5.38], [6.923, 6.514, 12.307], [2.369, 4.428, 5.994], [9.215, 0.145, 13.638], [0.579, 6.617, 7.438], [2.786, 7.137, 12.492], [4.788, 8.308, 15.122], [9.398, 4.539, 7.215], [5.057, 4.369, 8.064], [8.849, 8.543, 6.059], [2.846, 0.21, 5.488], [2.154, 8.076, 9.727], [0.757, 1.27, 8.751], [10.086, 7.746, 5.338], [2.122, 8.178, 5.859], [10.114, 8.305, 9.868], [8.811, 5.036, 11.284], [7.41, 8.107, 5.426], [7.438, 3.297, 8.44], [5.142, 2.731, 10.125], [5.612, 6.641, 6.673], [4.9, 7.94, 9.559], [5.76, 7.089, 14.569], [5.364, 5.053, 6.634], [1.06, 9.11, 11.904], [4.393, 2.388, 11.546], [6.166, 9.104, 7.498], [8.04, 3.655, 6.963], [0.186, 1.642, 11.921], [0.754, 4.17, 11.826], [8.661, 8.285, 9.221], [9.86, 1.13, 7.947], [0.979, 9.022, 10.281], [4.448, 0.839, 12.02], [0.837, 2.608, 9.645], [2.357, 2.89, 5.44], [7.93, 9.61, 9.722], [7.493, 5.913, 10.928], [6.804, 4.389, 6.152], [1.17, 2.703, 11.232], [1.598, 4.3, 7.449], [6.345, 9.617, 11.927], [5.981, 8.136, 6.19], [7.618, 1.223, 11.185], [1.528, 5.65, 5.239], [5.372, 10.38, 12.986], [9.491, 1.085, 6.36], [6.045, 3.764, 9.231], [8.904, 10.156, 5.908], [3.611, 9.394, 7.686], [0.962, 7.053, 5.92], [2.782, 2.68, 11.451], [0.249, 6.664, 11.986], [0.224, 5.303, 9.554], [1.052, 0.01, 9.692], [6.374, 4.954, 10.278], [6.823, 10.414, 10.567], [7.2, 6.855, 13.878], [8.875, 8.168, 7.634], [4.966, 9.235, 8.577], [0.256, 5.11, 7.953], [4.529, 9.316, 13.838], [10.379, 5.354, 11.136], [3.306, 9.262, 6.086], [1.291, 7.715, 12.72], [5.524, 10.479, 9.534], [8.444, 2.309, 6.14], [2.532, 6.577, 23.699], [2.538, 0.208, 20.137], [2.527, 1.328, 23.702], [6.238, 3.644, 15.732], [6.029, 9.017, 23.758], [7.628, 3.31, 18.26], [4.276, 1.367, 21.748], [9.648, 8.004, 19.542], [9.53, 5.206, 22.228], [4.28, 2.621, 23.332], [0.781, 7.869, 23.329], [9.688, 4.101, 18.41], [7.778, 7.87, 23.329], [9.635, 9.38, 16.222], [0.814, 6.85, 19.549], [2.455, 8.007, 19.972], [7.779, 1.37, 21.747], [0.78, 2.619, 23.33], [0.816, 1.558, 19.613], [2.53, 9.018, 23.761], [7.394, 5.692, 17.799], [0.781, 4.091, 21.941], [0.776, 1.369, 21.746], [2.53, 3.769, 23.759], [9.528, 6.574, 23.7], [7.777, 6.62, 21.745], [7.926, 5.609, 14.672], [2.575, 9.444, 18.516], [6.028, 6.576, 23.699], [9.53, 3.765, 23.753], [0.742, 5.564, 17.949], [2.532, 10.456, 22.233], [9.344, 9.613, 18.239], [6.029, 1.328, 23.702], [6.029, 5.206, 22.228], [9.45, 0.224, 20.058], [9.487, 5.471, 19.956], [7.758, 6.916, 19.516], [4.286, 1.568, 19.631], [7.779, 9.343, 21.942], [6.03, 10.456, 22.232], [9.53, 9.014, 23.753], [6.03, 3.768, 23.756], [7.73, 1.638, 19.64], [4.277, 6.618, 21.742], [1.312, 7.98, 17.648], [6.044, 7.977, 19.826], [5.98, 2.791, 20.048], [6.148, 5.437, 20.111], [4.279, 4.091, 21.942], [4.279, 7.868, 23.33], [7.719, 8.338, 18.05], [4.426, 5.424, 18.306], [7.78, 2.621, 23.33], [5.942, 9.417, 18.206], [2.663, 4.183, 18.352], [4.28, 9.341, 21.943], [9.558, 2.689, 19.825], [1.661, 6.742, 16.077], [4.298, 6.877, 19.658], [9.531, 10.456, 22.23], [0.783, 9.342, 21.943], [2.53, 5.206, 22.229], [7.779, 4.093, 21.94], [6.019, 0.237, 20.032], [0.859, 3.013, 18.087], [7.723, 0.377, 18.066], [8.244, 8.071, 14.008], [4.2, 8.234, 18.192], [9.53, 1.324, 23.702], [0.778, 6.617, 21.745], [2.564, 2.7, 19.829], [2.662, 4.055, 14.376], [3.482, 6.727, 10.464], [9.245, 3.978, 16.328], [4.422, 3.032, 18.147], [8.844, 3.058, 13.483], [10.04, 4.019, 14.619], [0.808, 8.086, 14.256], [5.909, 4.123, 18.743], [7.548, 4.735, 16.237], [5.049, 3.285, 12.754], [4.17, 0.234, 18.125], [3.349, 7.635, 15.535], [8.953, 1.524, 12.536], [5.47, 2.548, 14.44], [0.909, 2.922, 14.678], [3.837, 2.407, 15.043], [9.629, 9.113, 14.517], [0.798, 0.073, 18.215], [0.529, 5.563, 14.763], [2.645, 4.931, 16.318], [2.468, 5.433, 20.006], [5.612, 9.123, 16.232], [6.165, 0.922, 13.978]]}, "structure_after_r2SCAN": {"cell_angstrom": [10.5, 10.5, 29.0], "elements": "O O O O Si O O Si O O O Si O O Si O O Si O O O O O O O O O O Si O Si O Si O O Si O Si O O O O Si O Si O O Si O O Si Si Si O O Si O O O O O Si Si O Si Si O Si Si Si O O O O O O O O O O Hf Hf Hf Hf Hf O Hf O O Hf Hf O O O O O O O O Hf O O O Hf Hf O Hf O O Hf Hf O Hf O O Hf O O O O O O Hf O O Hf Hf Hf O O Hf Hf Hf O Hf O O O O O O O O O Bi Bi O O O Ti O Ti Ti O O O Ti Ti O O Ti O O O O O O", "tags": "01000010101100001000110010110110011101110110101010101000111111100011011021212121222121112212122222112212122111122221211112211211211122221111122111111111111111111111111", "positions_angstrom": [[1.927, 1.31, 7.635], [7.922, 6.912, 9.726], [3.949, 4.829, 5.864], [0.362, 1.265, 5.514], [1.901, 1.433, 6.002], [4.692, 8.739, 5.38], [6.833, 6.52, 12.18], [2.369, 4.428, 5.994], [9.127, 0.038, 13.477], [0.579, 6.617, 7.438], [2.725, 7.005, 12.431], [4.604, 8.186, 14.949], [9.398, 4.539, 7.215], [5.057, 4.369, 8.064], [8.849, 8.543, 6.059], [2.846, 0.21, 5.488], [2.149, 8.051, 9.676], [0.757, 1.27, 8.751], [10.086, 7.746, 5.338], [2.122, 8.178, 5.859], [10.105, 8.349, 9.867], [8.769, 4.983, 11.27], [7.41, 8.107, 5.426], [7.438, 3.297, 8.44], [5.109, 2.683, 10.071], [5.612, 6.641, 6.673], [4.903, 7.952, 9.569], [5.589, 6.979, 14.407], [5.364, 5.053, 6.634], [1.106, 9.07, 11.876], [4.347, 2.322, 11.477], [6.166, 9.104, 7.498], [8.04, 3.655, 6.963], [0.154, 1.593, 11.844], [0.709, 4.133, 11.802], [8.66, 8.255, 9.215], [9.86, 1.13, 7.947], [1.0, 9.015, 10.253], [4.37, 0.767, 11.923], [0.803, 2.63, 9.605], [2.357, 2.89, 5.44], [7.87, 9.544, 9.705], [7.471, 5.87, 10.867], [6.804, 4.389, 6.152], [1.132, 2.676, 11.19], [1.598, 4.3, 7.449], [6.287, 9.565, 11.871], [5.981, 8.136, 6.19], [7.554, 1.196, 11.106], [1.528, 5.65, 5.239], [5.255, 10.284, 12.901], [9.491, 1.085, 6.36], [6.028, 3.725, 9.212], [8.904, 10.156, 5.908], [3.611, 9.394, 7.686], [0.962, 7.053, 5.92], [2.74, 2.646, 11.396], [0.181, 6.654, 11.913], [0.206, 5.294, 9.545], [1.083, 0.016, 9.69], [6.337, 4.914, 10.253], [6.778, 10.372, 10.532], [7.05, 6.772, 13.769], [8.875, 8.168, 7.634], [4.966, 9.235, 8.577], [0.256, 5.11, 7.953], [4.355, 9.198, 13.661], [10.333, 5.317, 11.115], [3.306, 9.262, 6.086], [1.26, 7.648, 12.659], [5.493, 10.496, 9.499], [8.444, 2.309, 6.14], [2.314, 6.414, 23.48], [2.333, 0.062, 19.917], [2.31, 1.165, 23.483], [5.996, 3.544, 15.662], [5.812, 8.854, 23.539], [7.425, 3.172, 18.063], [4.059, 1.204, 21.529], [9.448, 7.856, 19.35], [9.313, 5.043, 22.009], [4.062, 2.457, 23.113], [0.563, 7.706, 23.111], [9.491, 3.955, 18.227], [7.561, 7.707, 23.111], [9.49, 9.293, 16.053], [0.61, 6.702, 19.352], [2.244, 7.865, 19.767], [7.561, 1.207, 21.528], [0.562, 2.456, 23.112], [0.609, 1.404, 19.405], [2.313, 8.855, 23.543], [7.255, 5.582, 17.588], [0.564, 3.928, 21.723], [0.558, 1.206, 21.527], [2.312, 3.606, 23.541], [9.311, 6.411, 23.481], [7.559, 6.456, 21.526], [7.726, 5.478, 14.506], [2.367, 9.296, 18.306], [5.81, 6.413, 23.481], [9.312, 3.602, 23.534], [0.523, 5.414, 17.741], [2.314, 10.293, 22.014], [9.128, 9.474, 18.068], [5.812, 1.164, 23.483], [5.812, 5.043, 22.01], [9.228, 0.076, 19.849], [9.276, 5.324, 19.754], [7.564, 6.775, 19.328], [4.07, 1.406, 19.419], [7.562, 9.18, 21.723], [5.812, 10.293, 22.013], [9.313, 8.851, 23.534], [5.813, 3.605, 23.538], [7.522, 1.499, 19.43], [4.06, 6.454, 21.524], [1.106, 7.827, 17.449], [5.837, 7.819, 19.624], [5.761, 2.636, 19.835], [5.947, 5.283, 19.884], [4.062, 3.928, 21.724], [4.062, 7.705, 23.111], [7.519, 8.201, 17.858], [4.224, 5.263, 18.106], [7.562, 2.457, 23.112], [5.736, 9.265, 18.027], [2.453, 4.016, 18.168], [4.062, 9.178, 21.724], [9.35, 2.536, 19.622], [1.482, 6.614, 15.903], [4.088, 6.725, 19.45], [9.314, 10.293, 22.011], [0.566, 9.179, 21.724], [2.312, 5.042, 22.011], [7.562, 3.929, 21.722], [5.805, 0.084, 19.81], [0.658, 2.858, 17.887], [7.523, 0.248, 17.857], [8.106, 7.97, 13.95], [3.996, 8.079, 17.991], [9.312, 1.161, 23.484], [0.561, 6.454, 21.526], [2.355, 2.552, 19.635], [2.534, 3.926, 14.232], [3.477, 6.696, 10.41], [9.064, 3.828, 16.153], [4.2, 2.867, 17.936], [8.694, 2.95, 13.364], [9.911, 3.874, 14.486], [0.713, 7.972, 14.18], [5.686, 3.957, 18.533], [7.372, 4.604, 16.075], [4.994, 3.198, 12.696], [3.953, 0.084, 17.908], [3.179, 7.499, 15.357], [8.905, 1.447, 12.417], [5.32, 2.405, 14.374], [0.789, 2.788, 14.542], [3.658, 2.237, 14.877], [9.518, 9.006, 14.372], [0.585, -0.085, 18.025], [0.355, 5.432, 14.581], [2.467, 4.795, 16.144], [2.253, 5.286, 19.789], [5.418, 9.012, 16.048], [6.031, 0.781, 13.94]]}, "run_times": ["melt and quench of 2 cells with the learned potential PET-MAD, 64 runs (167 atoms): 2,158 to 6,281 s each on 4 vCPUs (AMD EPYC, Intel Xeon).", "r²SCAN relaxation, 128 runs (167 atoms): 103 to 1,185 s each on 16 vCPUs (AMD EPYC, Intel Xeon).", "HSE06 single point, 4 runs (167 atoms): 488 to 725 s each on 16 vCPUs (AMD EPYC, Intel Xeon)."]}